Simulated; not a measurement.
{"formula": "ScNi4Bi", "space_group": "F-43m", "property": "plasma frequency and Fermi velocity", "method": {"name": "r²SCAN", "program": "The DFT code and BoltzTraP2 26.3.1", "known_error": "In our tests on 28 metals, its plasma frequencies missed the measured ones by 13% in the median and were mostly too high, most of all in the magnets Fe and FeSn, at 1.7 and 2.6 times the measured."}, "notes": ["BoltzTraP2 interpolated the bands from 104 irreducible k-points. The sums over the Fermi surface are at 300 K, without spin–orbit coupling. The plasma frequency is Drude's, unscreened. All electrons are taken to have one mean free path λ, which isn't calculated. Correlations that make electrons heavier are left out.", "These are the figures of the magnetic order that is given, and can change much with that order."], "caution": "The crystal's structure or ground state is in some doubt; see the notes after the results.", "values": {"plasma_frequency_eV": 2.33, "rms_fermi_velocity_1e5_m_per_s": 1.67, "resistivity_times_mean_free_path_1e-16_ohm_m2": 17.2, "spin_polarisation_of_current_percent": -27}, "structure": {"cell": {"a": 6.95}, "sites": [["Sc", "4a", 0, 0, 0], ["Ni", "16e", 0.6259, 0.6259, 0.6259], ["Bi", "4c", 0.25, 0.25, 0.25]], "relaxed_in": "r²SCAN", "starting_structure": "a calculated one from the Alexandria database"}, "ground_state": {"method": "r²SCAN", "program": "dft", "energy_above_hull_meV_per_atom": 144, "magnetic_order": "ferromagnetic", "kind_of_order_is_decided_in_this_method": false}, "notes_on_the_results": {"notes": ["The mean plasma frequency is 1.41 eV for the majority spin and 1.86 eV for the minority spin, which add in squares. In these sums the two spins have 0.64 and 0.39 states per eV and atom, with root-mean-square velocities of 1.29 and 2.16 × 10⁵ m/s. With one relaxation time, the current's spin polarisation is 27%, in favour of the minority spin.", "The remaining notes are on the crystal's structure and ground state.", "The magnetic order is undecided, since the lowest states are too close to rank with confidence. DFT often gives a metal weak moments that the real one lacks, so this one's may not be real."]}, "run_times": {"this_property": ["r²SCAN single point with band energies, 2 runs (6 atoms, 1,024 k-points, spin-polarised): 20 s (bands at 45 k-points) and 24 s (bands at 104 k-points) on 4 vCPUs (AMD EPYC).", "r²SCAN single point with band energies (6 atoms, 1,024 k-points, bands at 320 k-points, spin-polarised): 22 s on 16 vCPUs (AMD EPYC).", "BoltzTraP2, band interpolation and Boltzmann transport, 2 runs (6 atoms): 5 s (9 bands, 104 irreducible k-points) and 6 s (10 bands, 45 irreducible k-points) on 4 vCPUs (AMD EPYC).", "Together these used 9.5 vCPU-minutes."]}}